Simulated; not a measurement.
{"series": "CH2CHCHCH2* + O* → CH2CHCCH2* + OH*, on the clean faces of conductors", "what_changes": "the face", "about": "These values are gathered from the members' own records, and the series may have further members that aren't given here. A pair of members is compared in the methods that have both. The methods disagree on it if two put it in opposite orders, each by more than any stated margin, and it's otherwise too close to tell if one is within that margin. Signs are counted likewise. A percentage is null where the mean size is within the margin. Agreement between methods doesn't show that they're right.", "quantities": [{"quantity": "the reaction's energy, in eV", "methods_and_checks": ["Plane-wave PAW DFT. rev-vdW-DF2 made the structures and vibrations, from starts that learned potentials proposed, and r²SCAN+rVV10, optB88-vdW and RPBE are single points on those structures. optB88-vdW is close kin to rev-vdW-DF2, so their agreement shows little, and RPBE has no dispersion, so it binds large fragments too weakly. A star marks what is adsorbed. Each fragment is alone in its cell on a clean face, where a film that grows is crowded and rough. Energies are electronic, with no zero-point energy unless they say so. Against 9 binding energies of H, O and small molecules on Ru, Rh and Ir, derived from measurements, the mean absolute error was 0.33 eV (29% of the mean size) in rev-vdW-DF2, 0.49 (43%) in r²SCAN+rVV10, 0.33 (29%) in optB88-vdW and 0.29 (25%) in RPBE. In rev-vdW-DF2, all of them were too strong. RPBE's error is mostly that of NH₃ and two alkanes, which it binds too weakly or not at all. In rev-vdW-DF2, 7 differences between them of over 0.2 eV (0.61 on average) were 25% off, and 100% had the right sign. So rev-vdW-DF2 missed our pass mark (0.2 eV and 25%, with differences under 50% off and 85% right in sign). Trends between faces are barely tested. No measured case had a halogen, a precursor or a large ligand, or was on Mo or a compound."], "members": [{"member": "Ir(111)", "rev-vdW-DF2": -0.07, "r²SCAN+rVV10": -0.13, "optB88-vdW": 0.0, "RPBE": -0.07}, {"member": "Ir(211)", "rev-vdW-DF2": 0.49, "r²SCAN+rVV10": 0.42, "optB88-vdW": 0.54, "RPBE": 0.63}, {"member": "Mo(110)", "rev-vdW-DF2": 0.56, "r²SCAN+rVV10": 0.55, "optB88-vdW": 0.57, "RPBE": 0.57}, {"member": "Rh(111)", "rev-vdW-DF2": 0.25, "r²SCAN+rVV10": 0.23, "optB88-vdW": 0.31, "RPBE": 0.4}, {"member": "Rh(211)", "rev-vdW-DF2": 0.36, "r²SCAN+rVV10": 0.32, "optB88-vdW": 0.43, "RPBE": 0.77}, {"member": "Ru(10-15)", "rev-vdW-DF2": 0.66, "r²SCAN+rVV10": 0.65, "optB88-vdW": 0.8, "RPBE": 0.88}], "agreement": {"margin": 0.05, "all methods but RPBE": {"on_each_member's_sign": {"agree": 5, "disagree": 0, "too_close_to_tell": 1}, "on_each_pair's_order": {"agree": 14, "disagree": 0, "too_close_to_tell": 1}}, "all methods": {"on_each_member's_sign": {"agree": 5, "disagree": 0, "too_close_to_tell": 1}, "on_each_pair's_order": {"agree": 12, "disagree": 3}}, "r²SCAN+rVV10 against rev-vdW-DF2": {"on_each_member's_sign": {"agree": 6, "disagree": 0}, "on_each_pair's_order": {"agree": 15, "disagree": 0}, "mean_difference": -0.035, "mean_absolute_difference_as_percent_of_the_mean_size": 8.8, "mean_absolute_difference_in_changes_between_members_as_percent_of_their_mean_size": 10.0}, "optB88-vdW against rev-vdW-DF2": {"on_each_member's_sign": {"agree": 5, "disagree": 0, "too_close_to_tell": 1}, "on_each_pair's_order": {"agree": 14, "disagree": 0, "too_close_to_tell": 1}, "mean_difference": 0.0667, "mean_absolute_difference_as_percent_of_the_mean_size": 16.7, "mean_absolute_difference_in_changes_between_members_as_percent_of_their_mean_size": 15.3}, "RPBE against rev-vdW-DF2": {"on_each_member's_sign": {"agree": 6, "disagree": 0}, "on_each_pair's_order": {"agree": 12, "disagree": 3}, "mean_difference": 0.155, "mean_absolute_difference_as_percent_of_the_mean_size": 38.9, "mean_absolute_difference_in_changes_between_members_as_percent_of_their_mean_size": 57.1}}}, {"quantity": "the barrier, as the rise from the reactants to the highest of them, the top and the products, in eV", "methods_and_checks": ["Plane-wave PAW DFT. rev-vdW-DF2 made the structures and vibrations, from starts that learned potentials proposed, and r²SCAN+rVV10, optB88-vdW and RPBE are single points on those structures. optB88-vdW is close kin to rev-vdW-DF2, so their agreement shows little, and RPBE has no dispersion, so it binds large fragments too weakly. A star marks what is adsorbed. Each fragment is alone in its cell on a clean face, where a film that grows is crowded and rough. Energies are electronic, with no zero-point energy unless they say so. Against 15 barriers of small molecules on Ru, Rh, Ir and NiAl, derived from measurements (three are those of functionals that match molecular beams, one of them RPBE), the mean absolute error was 0.41 eV (46% of the mean size) in rev-vdW-DF2, 0.50 (55%) in r²SCAN+rVV10, 0.35 (39%) in optB88-vdW and 0.16 (18%) in RPBE. On average rev-vdW-DF2 put the 7 from the gas 0.56 eV (77%) too low, the 5 splittings on the surface 0.29 eV (31%) too low and the 3 recombinations 0.28 eV (22%) too high. In rev-vdW-DF2, 29 differences between them of over 0.2 eV (0.87 on average) were 58% off, and 86% had the right sign. So rev-vdW-DF2 missed our pass mark (0.2 eV and 25%, with differences under 50% off and 85% right in sign). RPBE met it. Trends between faces are barely tested. No measured case had a halogen, a precursor or a large ligand, or was on Mo or a silicide."], "members": [{"member": "Ir(111)", "r²SCAN+rVV10": 1.67, "optB88-vdW": 1.65, "RPBE": 1.65}, {"member": "Ir(211)", "rev-vdW-DF2": 2.16, "r²SCAN+rVV10": 2.24, "optB88-vdW": 2.19, "RPBE": 2.19}, {"member": "Mo(110)", "rev-vdW-DF2": 1.38, "r²SCAN+rVV10": 1.47, "optB88-vdW": 1.43, "RPBE": 1.42}, {"member": "Rh(111)", "rev-vdW-DF2": 1.4, "r²SCAN+rVV10": 1.5, "optB88-vdW": 1.49}, {"member": "Rh(211)", "rev-vdW-DF2": 1.68, "r²SCAN+rVV10": 1.74, "optB88-vdW": 1.75, "RPBE": 2.2}, {"member": "Ru(10-15)", "rev-vdW-DF2": 2.04, "r²SCAN+rVV10": 2.11, "optB88-vdW": 2.15, "RPBE": 2.47}]}]}